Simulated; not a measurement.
{"formula": "NiPd14Cu", "space_group": "Amm2", "property": "orbital make-up of the electronic states", "method": {"name": "r²SCAN, with Löwdin's projections of the states", "program": "our DFT code", "known_error": "In our tests on 61 crystals, our DFT code and VASP agreed within 0.05 eV on a centre and 1 point on a share nine times in ten, but another choice of orbitals often changes a share by 10 to 60% of itself, and typically moves a centre by 0.1 eV, or by 0.3 for an early metal's d and 0.7 for a metal's p."}, "notes": ["Our DFT code projects the states on free atoms' orbitals, made orthogonal by Löwdin's method, and our own script averages over energy, so counts and shares are approximate.", "A shell's centre is the mean energy of the middle 80% of its filled states, over all its element's atoms, and its marks are the means around their 10% and 90% points. Its count includes its share of the bonds, so a formally empty shell has one too.", "Energies are from the Fermi level, and states are counted down to −12 eV. A shell may have gaps between its marks, so its centre is a mean and needn't be a level. Weight in a distant band can pull a mark far out, and the centre too.", "Densities of states are of both spins, and are converged to about 5%, except beside narrow peaks and in dips. Those at the Fermi level are averaged over about 0.1 eV, so beside a steep edge they take in its tail.", "The rest of the states lies in shells that aren't named, such as most elements' outer s, or in no orbital, as between the atoms. Most metals' empty p shells aren't projected on, so their neighbours' counts and shares take in part of that weight.", "The remaining notes are on the crystal's structure and ground state.", "r²SCAN can give a metal moments that are too large, or that the real one lacks, and can choose the wrong order."], "values": {"filled_shells": {"Ni 3d": {"electrons_per_atom": 8.6, "centre_eV": -2.41, "lower_mark_eV": -4.2, "upper_mark_eV": -0.7}, "Pd 4d": {"electrons_per_atom": 9.3, "centre_eV": -2.62, "lower_mark_eV": -4.7, "upper_mark_eV": -0.5}, "Cu 3d": {"electrons_per_atom": 9.8, "centre_eV": -1.94, "lower_mark_eV": -3.5, "upper_mark_eV": -0.7}}, "states_at_the_fermi_level_per_eV_per_atom": 1.01, "mean_states_per_eV_per_atom_in_ranges_from_the_fermi_level": {"−1.5 to 0 eV": 1.81, "−0.3 to 0 eV": 1.4, "0 to 0.3 eV": 0.97, "0 to 1.5 eV": 0.46}, "shares_at_the_fermi_level_percent": {"Pd 4d": 86, "Ni 3d": 4, "Cu 3d": 2, "the rest": 8}, "states_at_the_fermi_level_per_eV_per_atom_of_its_element": {"Ni 3d": 0.64, "Pd 4d": 0.99, "Cu 3d": 0.27}}, "structure": {"cell": {"a": 8.969, "b": 5.5, "c": 9.475}, "sites": [["Ni", "2a", 0, 0, 0], ["Pd", "2b", 0.5, 0, 0.1551], ["Pd", "2b", 0.5, 0, 0.6554], ["Pd", "4c", 0.2473, 0, 0.3239], ["Pd", "4c", 0.2476, 0, 0.8236], ["Pd", "4d", 0, 0.2503, 0.2456], ["Pd", "4e", 0.5, 0.2498, 0.4064], ["Pd", "8f", 0.2393, 0.2494, 0.0707], ["Cu", "2a", 0, 0, 0.4916]], "relaxed_in": "r²SCAN", "starting_structure": "a calculated one from the Alexandria database"}, "ground_state": {"method": "r²SCAN", "program": "our DFT code", "energy_above_hull_meV_per_atom": 26, "magnetic_order": "ferromagnetic"}, "notes_on_the_results": {"notes": ["Within 1.5 eV of the Fermi level the density of states, per eV and atom and averaged over about 0.1 eV, is highest (2.06) at −0.55 eV. Within 1.5 eV of the Fermi level it is lowest (0.24) at +1.00 eV."]}, "run_times": {"this_property": ["Our DFT code, r²SCAN single point with density of states (16 atoms, 256 k-points, 1,568-point k-mesh for the density of states, spin-polarised): 16 min on 16 vCPUs (Intel Xeon)."]}}